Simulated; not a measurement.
{"formula": "CuHBS3O12", "space_group": "P-1", "property": "orbital make-up of the electronic states", "method": {"name": "r²SCAN+U (U = 3 eV on Cu), with Löwdin's projections of the states", "program": "our DFT code", "known_error": "In our tests on eleven compounds of Cr to Ni, VASP's U, which acts on other orbitals than our DFT code's, gave the d states 1 to 9 points more of the valence edge, in one made the lowest empty state another band's, and moved the d states' centre up by up to 0.4 eV and the anion's p down by up to 0.6 in the five where those were compared, while another choice of orbitals often changes a share by 10 to 60% of itself."}, "notes": ["Our DFT code projects the states on free atoms' orbitals, made orthogonal by Löwdin's method, and our own script averages over energy, so counts and shares are approximate.", "A shell's centre is the mean energy of the middle 80% of its filled states, over all its element's atoms, and its marks are the means around their 10% and 90% points. Its count includes its share of the bonds, so a formally empty shell has one too.", "Energies are from the valence-band top, and states are counted down to −12 eV. A shell may have gaps between its marks, so its centre is a mean and needn't be a level. Weight in a distant band can pull a mark far out, and the centre too.", "The U lowers the filled states of the shell that it acts on and raises the empty ones, so these figures depend on its size.", "The shares of the highest filled and the lowest empty state are means over any states that are degenerate with them. Those within 0.3 eV can differ, since a flatter band nearby can outweigh that state.", "The rest of the states lies in shells that aren't named, such as most elements' outer s, or in no orbital, as between the atoms. Most metals' empty p shells aren't projected on, so their neighbours' counts and shares take in part of that weight.", "The remaining notes are on the crystal's structure and ground state.", "In our tests on ten oxides and oxychlorides of divalent Cu, the gap in r²SCAN with a U missed measured ones by 0.4 eV on average, and was from 1.0 too narrow to 0.4 too wide.", "r²SCAN+U can choose the wrong magnetic order, or give one to a crystal that really has none."], "caution": "Some of these results are doubtful; see the notes after them.", "structure": {"cell": {"a": 5.34, "b": 7.106, "c": 11.326, "alpha": 80.89, "beta": 80.33, "gamma": 81.44}, "sites": [["Cu", "1a", 0, 0, 0], ["Cu", "1g", 0, 0.5, 0.5], ["H", "2i", 0.4069, 0.0239, 0.3404], ["B", "2i", 0.4866, 0.5213, 0.1766], ["S", "2i", 0.1096, 0.8, 0.2635], ["S", "2i", 0.3237, 0.2989, 0.0446], ["S", "2i", 0.4723, 0.7228, 0.6191], ["O", "2i", 0.016, 0.1635, 0.845], ["O", "2i", 0.0451, 0.3248, 0.647], ["O", "2i", 0.0923, 0.2072, 0.0702], ["O", "2i", 0.157, 0.9709, 0.3054], ["O", "2i", 0.2529, 0.3353, 0.4045], ["O", "2i", 0.2812, 0.4361, 0.1396], ["O", "2i", 0.3111, 0.4329, 0.926], ["O", "2i", 0.3196, 0.6986, 0.5321], ["O", "2i", 0.3668, 0.6181, 0.742], ["O", "2i", 0.3813, 0.6905, 0.2329], ["O", "2i", 0.4353, 0.9347, 0.6368], ["O", "2i", 0.4378, 0.8225, 0.9552]], "relaxed_in": "r²SCAN+U (U = 3 eV on Cu)", "starting_structure": "a calculated one from the Open Quantum Materials Database"}, "values": {"filled_shells": {"Cu 3d": {"electrons_per_atom": 9.1, "centre_eV": -3.11, "lower_mark_eV": -5.5, "upper_mark_eV": -1.3}, "H 1s": {"electrons_per_atom": 0.4, "centre_eV": -8.62, "lower_mark_eV": -10.7, "upper_mark_eV": -4.4}, "B 2p": {"electrons_per_atom": 1.1, "centre_eV": -7.92, "lower_mark_eV": -10.8, "upper_mark_eV": -3.7}, "S 3p": {"electrons_per_atom": 1.3, "centre_eV": -6.65, "lower_mark_eV": -9.4, "upper_mark_eV": -3.1}, "O 2p": {"electrons_per_atom": 4.8, "centre_eV": -3.29, "lower_mark_eV": -8.0, "upper_mark_eV": -0.7}}, "shares_within_0.3_eV_of_the_valence_band_top_percent": {"O 2p": 94, "Cu 3d": 4, "the rest": 1}, "shares_within_0.3_eV_of_the_conduction_band_bottom_percent": {"Cu 3d": 73, "O 2p": 18, "S 3p": 1, "the rest": 7}, "shares_of_the_highest_filled_state_percent": {"O 2p": 90, "Cu 3d": 9, "the rest": 2}, "shares_of_the_lowest_empty_state_percent": {"Cu 3d": 73, "O 2p": 18, "S 3p": 2, "the rest": 7}}, "ground_state": {"method": "r²SCAN+U", "program": "our DFT code", "energy_above_hull_meV_per_atom": 0, "magnetic_order": "ferrimagnetic"}, "notes_on_the_results": {"notes": ["What a shell has below the lowest energy that is counted, as in the 2s bands of N, O and F, is left out, so its count can be short. That limit may run through a band here, so the marks and centres of H 1s and B 2p may depend on it.", "The remaining notes are on the crystal's structure and ground state.", "Its opposed Cu moments are equal, as in an antiferromagnet, and it counts as ferrimagnetic only because no symmetry relates their sites.", "The electrons with a U may settle in several states, and this is the lowest that a search found in this cell."]}, "run_times": {"this_property": ["Our DFT code, r²SCAN+U single point with density of states (36 atoms, 60 k-points, 440-point k-mesh for the density of states, spin-polarised): 7.4 min on 16 vCPUs (Intel Xeon)."]}}